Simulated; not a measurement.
{"formula": "NpIr3B2", "space_group": "P6/mmm", "property": "orbital make-up of the electronic states", "method": {"name": "r²SCAN, with Löwdin's projections of the states", "program": "our DFT code", "known_error": "In our tests on 61 crystals, our DFT code and VASP agreed within 0.05 eV on a centre and 1 point on a share nine times in ten, but another choice of orbitals often changes a share by 10 to 60% of itself, and typically moves a centre by 0.1 eV, or by 0.3 for an early metal's d and 0.7 for a metal's p."}, "notes": ["Our DFT code projects the states on free atoms' orbitals, made orthogonal by Löwdin's method, and our own script averages over energy, so counts and shares are approximate.", "A shell's centre is the mean energy of the middle 80% of its filled states, over all its element's atoms, and its marks are the means around their 10% and 90% points. Its count includes its share of the bonds, so a formally empty shell has one too.", "Energies are from the Fermi level, and states are counted down to −12 eV, or −17 for Np 6d and B 2p. A shell may have gaps between its marks, so its centre is a mean and needn't be a level. Weight in a distant band can pull a mark far out, and the centre too.", "In reality the 5f states of Np are much changed by spin–orbit coupling and by correlation, which are left out, so their figures are only a rough guide.", "Densities of states are of both spins, and are converged to about 5%, except beside narrow peaks and in dips. Those at the Fermi level are averaged over about 0.1 eV, so beside a steep edge they take in its tail.", "The rest of the states lies in shells that aren't named, such as most elements' outer s, or in no orbital, as between the atoms. Most metals' empty p shells aren't projected on, so their neighbours' counts and shares take in part of that weight.", "The d shell of Np is wide enough to take in part of the neighbours' states, so its weight in the filled states and at the Fermi level can be too high.", "These states are calculated without spin–orbit coupling, which would split Ir 5d.", "The remaining notes are on the crystal's structure and ground state.", "A partly filled 5f shell has several states in r²SCAN, and a calculation can end in one that is up to 0.1 eV per atom above the lowest, with another gap and another ranking of the magnetic orders. In our tests, r²SCAN's volumes for metals with moments on uranium, plutonium or americium ran from 6% too small to 15% too large.", "The ground state's moments on neptunium are the spins alone, without the orbital moments that spin–orbit coupling brings. The real moments on neptunium, and their order, may be quite different, and in many such metals they vanish.", "DFT can miss strong correlation in the 5f bands of neptunium, so the real states at the Fermi level may be quite different.", "r²SCAN can give a metal moments that are too large, or that the real one lacks, and can choose the wrong order."], "caution": "The crystal's structure or ground state is in some doubt; see the notes after the results.", "values": {"filled_shells": {"Np 6d": {"electrons_per_atom": 2.4, "centre_eV": -3.54, "lower_mark_eV": -8.1, "upper_mark_eV": -0.8}, "Np 5f": {"electrons_per_atom": 4.1, "centre_eV": -0.98, "lower_mark_eV": -2.6, "upper_mark_eV": -0.4}, "Ir 5d": {"electrons_per_atom": 7.8, "centre_eV": -3.97, "lower_mark_eV": -7.2, "upper_mark_eV": -1.6}, "B 2p": {"electrons_per_atom": 2.5, "centre_eV": -5.28, "lower_mark_eV": -8.1, "upper_mark_eV": -1.8}}, "states_at_the_fermi_level_per_eV_per_atom": 0.35, "mean_states_per_eV_per_atom_in_ranges_from_the_fermi_level": {"−1.5 to 0 eV": 0.7, "−0.3 to 0 eV": 0.38, "0 to 0.3 eV": 0.38, "0 to 1.5 eV": 0.64}, "shares_at_the_fermi_level_percent": {"Ir 5d": 55, "Np 5f": 16, "B 2p": 12, "Np 6d": 6, "the rest": 10}, "states_at_the_fermi_level_per_eV_per_atom_of_its_element": {"Np 6d": 0.14, "Np 5f": 0.35, "Ir 5d": 0.39, "B 2p": 0.13}}, "structure": {"cell": {"a": 5.549, "c": 3.043}, "sites": [["Np", "1a", 0, 0, 0], ["Ir", "3g", 0.5, 0, 0.5], ["B", "2c", "1/3", "2/3", 0]], "relaxed_in": "r²SCAN", "starting_structure": "a calculated one, made by putting other elements into a structure from the Materials Project or the Crystallography Open Database and relaxing it with the learned potential PET-OMat"}, "ground_state": {"method": "r²SCAN", "program": "our DFT code", "energy_above_hull_meV_per_atom": 0, "magnetic_order": "ferromagnetic", "kind_of_order_is_decided_in_this_method": false}, "notes_on_the_results": {"notes": ["Within 1.5 eV of the Fermi level the density of states, per eV and atom and averaged over about 0.1 eV, is highest (1.47) at −0.80 eV. It stays above half of that from −1.03 to −0.63 eV. Within 1.5 eV of the Fermi level it is lowest (0.32) at +0.55 eV.", "The remaining notes are on the crystal's structure and ground state.", "The magnetic order is undecided, since an order that lay near or below parallel spins in rougher runs has no final run on this structure.", "A distortion to a lower symmetry shifts atoms by up to 0.02 Å, which is averaged out in the structure that is given."]}, "run_times": {"this_property": ["Our DFT code, r²SCAN single point with density of states (24 atoms, 180 k-points, 968-point k-mesh for the density of states, spin-polarised): 3.9 min on 16 vCPUs (AMD EPYC)."]}}